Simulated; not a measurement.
{"formula": "TlAuSe", "space_group": "Pmma", "property": "band gap", "method": {"name": "HSE06, without phonons or spin–orbit coupling, but for the values that name the coupling", "program": "dft", "known_error": "In our tests on 27 semiconductors to which it gave under 1 eV, HSE06 missed the measured gap by 0.2 eV on average."}, "notes": ["HSE06's band edges were sought on its k-mesh, at points where the ground state's bands lie at or near their edges, and where its own levels pointed to a narrower gap. So a place that symmetry doesn't fix is usually taken from those bands, and is only rough.", "The change that spin–orbit coupling makes to the gap is from HSE06 made self-consistent with it.", "The gap with the coupling is the one to compare with measurement.", "In our tests on 16 gaps under 4 eV, HSE06 with the coupling was 0.2 eV narrower than measured on average, and it can be 1 eV narrower in an ionic crystal.", "Coordinates of k are in the reciprocal axes of the conventional cell.", "The remaining notes are on the crystal's structure and ground state.", "The ground state's two gaps alone don't show whether spin–orbit coupling has inverted the bands."], "caution": "The crystal's structure or ground state is in some doubt; see the notes after the results.", "structure": {"cell": {"a": 6.307, "b": 4.497, "c": 5.757}, "sites": [["Tl", "2e", 0.25, 0, 0.2819], ["Au", "2b", 0, 0.5, 0], ["Se", "2f", 0.25, 0.5, 0.6755]], "relaxed_in": "r²SCAN+rVV10", "starting_structure": "a calculated one from the Open Quantum Materials Database"}, "values": {"band_gap_eV": 0.22, "gap_type": "indirect", "valence_top_at": "zone-boundary point k = (0, 0, 0.5)", "conduction_bottom_at": "near k = (0, 0.5, 0.12)", "least_direct_gap_eV": 0.96, "least_direct_gap_at": "zone-boundary point k = (0, 0.5, 0)", "band_gap_with_spin_orbit_eV": 0.07, "least_direct_gap_with_spin_orbit_eV": 0.78}, "ground_state": {"method": "r²SCAN+rVV10", "program": "dft", "energy_above_hull_meV_per_atom": 14, "band_gap_eV": 0.23, "band_gap_with_spin_orbit_eV": 0.08, "magnetic_order": "none"}, "notes_on_the_results": {"notes": ["The remaining notes are on the crystal's structure and ground state.", "Learned potentials relaxed some other structures of this formula and put them higher, and DFT didn't calculate them, so one may still be lower."]}, "run_times": {"this_property": ["HSE06 single point with band energies, 4 runs (6 atoms, bands at 4 k-points): from 14 s (108 k-points) to 29 s (72 k-points) on 16 vCPUs, summing to 87 s.", "HSE06+SOC single point with band energies, 2 runs (6 atoms, 72 k-points, bands at 3 k-points): 2.3 to 3.1 min each on 16 vCPUs (Intel Xeon).", "Together these used 1.8 vCPU-hours."]}}